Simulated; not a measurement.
{"formula": "NiIrF6", "space_group": "R-3", "property": "lattice thermal conductivity", "of": {"temperature_K": 300}, "method": {"name": "the phonons' Boltzmann equation with three-phonon, four-phonon and isotope scattering but none by spins, and wave-like tunnelling between branches, on forces from r²SCAN+U", "program": "The DFT code, phono3py 4.13 and FourPhonon 1.3, with our own scripts for the force constants", "known_error": "In our test of r²SCAN near 300 K on 44 crystals that are bonded in three dimensions, it lay typically 13% above single crystals' measured values and 50% above polycrystals', and one in ten was off by a factor of 2. None of those was a metal or a magnet, or held hydrogen."}, "notes": ["The conductivity is a mean over directions, for the perfect lattice as it is at 0 K, whether or not that survives to this temperature.", "The force constants were fitted to the forces in 170 randomly displaced supercells, with Born charges found by perturbation theory with PBEsol+U, on the crystal as relaxed in that, with a U of 2.5 eV on Ir and 6.2 eV on Ni.", "The forces are those of the ferromagnetic state that was calculated, at 0 K. Heat that the spins carry is left out, and so is their scattering of phonons. That scattering would lower the lattice's part, above all where the spins are disordered. In our test at 300 K, MnF₂, MnO and MnTe, and NiO and Fe₂O₃ with a U, came out at 0.7 to 1.4 times their measured conductivities, but Cr₂O₃ at 3.4 times.", "The strongest bonds set the cubic forces' share, which says little of a loosely held atom.", "The carriers' medians are weighted by the heat that each mode carries, and that of the free path needn't be the product of the other two. These medians follow whichever modes still carry the heat, so more scattering can raise them.", "Branches are counted from the lowest at each wavevector.", "The phonons' mesh has 1,089 wavevectors, and a listed mode's share of the heat is that of all its equivalent wavevectors together. The modes nearest Γ also stand for the longer waves that the mesh misses, so their shares, and those of the lowest frequencies, depend on the mesh.", "Tunnelling between branches is in the conductivity, and is left out of the shares of the heat and of the medians.", "The crystal is taken as perfectly ordered, and any mixing of its elements on one kind of site, as in a solid solution, would usually lower the conductivity, and greatly if their masses differ widely.", "The heat capacity and the diffusivity too are the vibrations' alone.", "Wavevectors q are in the reciprocal axes of the conventional cell.", "The values leave out spin–orbit coupling.", "The remaining notes are on the crystal's structure and ground state.", "r²SCAN+U can choose the wrong magnetic order, or give one to a crystal that really has none."], "caution": "The crystal's structure or ground state is in some doubt; see the notes after the results.", "structure": {"cell": {"a": 4.957, "c": 13.666}, "sites": [["Ni", "3a", 0, 0, 0], ["Ir", "3b", 0, 0, 0.5], ["F", "18f", 0.0082, 0.3559, 0.2499]], "relaxed_in": "r²SCAN+U (U = 2.4 eV on Ni)", "starting_structure": "a calculated one, made by putting other elements into a structure from the Materials Project or the Crystallography Open Database and relaxing it with the learned potential PET-OMat"}, "values": {"conductivity_W_per_m_K": 11, "conductivity_by_axis_W_per_m_K": {"a": 9.5, "b": 9.5, "c": 13}, "isotopically_pure_conductivity_W_per_m_K": 11, "conductivity_in_100_nm_grains_W_per_m_K": 7.3, "conductivity_by_axis_within_one_100_nm_grain_W_per_m_K": {"a": 6.6, "b": 6.6, "c": 8.9}, "frequency_below_which_heat_is_carried_in_100_nm_grains_cm-1": {"50%": 73, "90%": 194}, "percent_of_heat_by_the_lowest_three_branches_in_100_nm_grains": 81, "lattice_thermal_diffusivity_mm2_per_s": 3.8, "isochoric_heat_capacity_MJ_per_m3_K": 2.81, "heat_carriers": {"median_free_path_nm": 32, "median_speed_km_per_s": 2.8, "median_lifetime_ps": 12, "percent_of_heat_capacity_that_carries_half_the_heat": 2.3}, "frequency_below_which_heat_is_carried_cm-1": {"50%": 60, "90%": 167}, "percent_of_heat_by_frequency_cm-1": {"0 to 50": 41, "50 to 100": 42, "100 to 150": 5, "150 to 200": 5, "200 to 250": 1, "250 to 300": 2, "over 300": 4}, "percent_of_heat_by_branch": {"1": 36, "2": 31, "3": 20, "4": 0, "5": 1, "6": 3, "7 to 24": 9}, "modes_that_carry_the_most_heat": [{"branch": 2, "at": "q = (1/11, 0, 0)", "equivalent_wavevectors": 6, "frequency_cm-1": 17, "speed_km_per_s": 3.4, "lifetime_ps": 100, "percent_of_heat": 4.6}, {"branch": 1, "at": "q = (1/11, 0, 0)", "equivalent_wavevectors": 6, "frequency_cm-1": 16, "speed_km_per_s": 3.7, "lifetime_ps": 67, "percent_of_heat": 3.4}, {"branch": 3, "at": "q = (1/11, 0, 0)", "equivalent_wavevectors": 6, "frequency_cm-1": 27, "speed_km_per_s": 4.4, "lifetime_ps": 36, "percent_of_heat": 2.6}, {"branch": 2, "at": "q = (0, 1/11, 1/3)", "equivalent_wavevectors": 6, "frequency_cm-1": 22, "speed_km_per_s": 2.8, "lifetime_ps": 62, "percent_of_heat": 1.8}, {"branch": 3, "at": "q = (0, 0, 1/3)", "equivalent_wavevectors": 2, "frequency_cm-1": 33, "speed_km_per_s": 4.0, "lifetime_ps": 52, "percent_of_heat": 1.4}, {"branch": 3, "at": "q = (1/11, 0, 1/3)", "equivalent_wavevectors": 6, "frequency_cm-1": 43, "speed_km_per_s": 4.0, "lifetime_ps": 24, "percent_of_heat": 1.4}, {"branch": 2, "at": "q = (1/11, 1/11, 1/3)", "equivalent_wavevectors": 6, "frequency_cm-1": 33, "speed_km_per_s": 3.2, "lifetime_ps": 40, "percent_of_heat": 1.2}, {"branch": 1, "at": "q = (0, 1/11, 1/3)", "equivalent_wavevectors": 6, "frequency_cm-1": 21, "speed_km_per_s": 2.3, "lifetime_ps": 61, "percent_of_heat": 1.2}], "heat_capacity_weighted_anharmonic_linewidth_percent_of_frequency": 2.6, "cubic_forces_at_classical_thermal_displacements_percent_of_harmonic": 18, "four_phonon_percent_of_heat_carrying_phonons_scattering": 8, "tunnelling_percent_of_conductivity": 3}, "ground_state": {"method": "r²SCAN+U", "program": "dft", "energy_above_hull_meV_per_atom": 0, "magnetic_order": "ferromagnetic"}, "notes_on_the_results": {"notes": ["The conductivity would be 9% higher without four-phonon scattering, and 1% lower in the relaxation-time approximation.", "Our own correction for the longest sound waves, which phono3py's mesh samples poorly, gives 8% of the conductivity.", "The grains' walls are taken to scatter every phonon. The conductivity in grains includes 0.34 W/(m K) of tunnelling, which was calculated again with the walls' scattering added to the modes' widths. The values by axis within one grain include tunnelling.", "Tunnelling isn't calculated again for the mean values without four-phonon scattering and with one isotope of each element, but is held at 0.34 W/(m K).", "By the fitted force constants, the lowest optical mode at Γ is 147 cm⁻¹, with 100% of its kinetic energy on F; and the lowest mode of the waves that double the cell, at q = (0, 1/2, 1), is 68 cm⁻¹, with 60% of its kinetic energy on Ir, 24% on F and 16% on Ni. A mode can be low because its atoms are heavy, so these shares needn't show which atom is held most loosely.", "A separate calculation of its harmonic spectrum, by frozen waves, found no imaginary mode at its own wavevectors.", "The remaining notes are on the crystal's structure and ground state.", "The crystal has moments on Ir, which has no U, and in our tests on such compounds the gap in r²SCAN+U was typically a third of HSE06's.", "The ground state leaves out spin–orbit coupling, which is strong on Ir, and can change or remove the moments, and with them the order and any gap.", "A further run with spin–orbit coupling ended with markedly other moments than the ground state's, which may or may not be the coupling's doing."]}, "run_times": {"this_property": ["Drawing of randomly displaced supercells: 1 s on 4 vCPUs (AMD EPYC).", "r²SCAN+U single point, 158 runs (spin-polarised): from 11 s (24 atoms, 24 k-points) to 73 s (40 atoms, 50 k-points) on 16 vCPUs (AMD EPYC), summing to 57 min.", "r²SCAN+U single point, 16 runs (24 atoms, 18 k-points, spin-polarised): 27 to 39 s each on 4 vCPUs (AMD EPYC), summing to 8.8 min.", "PBEsol+U single point, 5 runs (8 atoms, spin-polarised): from 5 s (98 k-points) to 12 s (432 k-points) on 4 vCPUs (AMD EPYC), summing to 35 s.", "PBEsol+U search for the lowest filling of the orbitals, 2 runs (8 atoms, 3×3×3 k-mesh, spin-polarised, light settings): 4 to 19 s each on 4 vCPUs (AMD EPYC).", "PBEsol+U relaxation (8 atoms, 98 k-points, spin-polarised, 6 steps): 11 s on 4 vCPUs (AMD EPYC).", "PBEsol+U single point with band energies, 3 runs (8 atoms, 432 k-points, spin-polarised): from 13 s (bands at 15 k-points) to 18 s (bands at 114 k-points) on 4 vCPUs (AMD EPYC), summing to 45 s.", "PBEsol+U DFPT permittivity and Born charges with their ground state (8 atoms, 245 k-points, further k-points of its own for the field's response, spin-polarised): 26 s on 16 vCPUs (AMD EPYC).", "phono3py and FourPhonon, phonon Boltzmann transport with three-phonon scattering and randomly sampled four-phonon processes, after a fit of force constants to given forces (8 atoms, 1,089 three-phonon q-points): 2.8 min on 16 vCPUs (Intel Xeon).", "Together these used 17 vCPU-hours."]}}